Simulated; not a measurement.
{"material": "amorphous Al₂SiO₅", "defect": "interstitial O", "method": "These results are calculated by density functional theory, in the hybrid HSE06 unless a key names another functional. The film is modelled by 6 periodic cells, with no surface, which were chosen from 8 for a low energy, a wide gap and few dangling bonds. First the learned potential PET-MAD-S 1.6 quenched them from the melt at about 70 K/ps, with springs to keep hot anions from pairing. r²SCAN then aged each by keeping whichever of over 100 local disturbances lowered it, and r²SCAN+rVV10 relaxed it to zero stress. Plain r²SCAN then relaxed its atoms once more. Each site is a random hollow of a cell. The film only relaxes about the defect, and isn't melted or annealed with it. The search can move the defect by a bond or more, and to another place at each charge. Our plane-wave PAW DFT code relaxed each charge at fixed volume and spin, first in r²SCAN (500 eV) from distorted starts and from the neighbouring charges' structures, and then in HSE06 (450 eV) from the best of those, at the k-point (¼, ¼, ¼), with Γ too for the band edges. Spin–orbit coupling and zero-point motion are left out. Charged cells have Kumagai and Oba's correction, and vertical levels that of Gake et al., both in our own code, with the film's dielectric constants from perturbation theory in r²SCAN, at Γ in one to three of its cells.", "known_error": "In our tests, mostly on vacancies, H and main-group guests in oxides and nitrides, a site's thermodynamic level in HSE06 moved by 0.05 eV in VASP at the same structures (root mean square), by 0.2 in a cell four times as large, and by 0.2 with 60% more starts, which moved a mean of six sites by 0.1. Most hardly moved, and a few by 1 eV or more. Those starts moved HSE06's vertical levels by 0.4 eV, and formation energies in both HSE06 and r²SCAN by 0.2, apart from two sites in Si₃N₄. Where we compared them, HSE06's gaps of such cells lay from about 1.5 eV under measured ones (SiO₂ and AlN) to about 1 over (Nb₂O₅), so whether a level near an edge is in a real film's gap isn't settled.", "check_against_measurements": "In HSE06, eleven vertical levels in amorphous oxides were 0.9 eV from measured absorption, photoemission and detrapping energies (root mean square), which misses our bar of 0.6, though an absorption also has the attraction that these leave out. The error in a change was 1.2 eV, against 2.1 for predicting none. HSE06's thermodynamic levels in two silicate glasses failed against redox potentials in melts: under 80% of pairs were in order, and changes were worse than predicting none. A melt compensates each charge and these cells don't, and the errors follow the defect's charge, by about 1 eV for each unit.", "warnings": ["Some of these results are doubtful; see the notes after them."], "definitions": "A level is the Fermi level at which two relaxed charges are equal in energy, whatever barrier lies between them. A vertical level keeps the atoms of its first charge, and has no attraction between electron and hole. Each method's edges are its own highest filled and lowest empty levels of the same cell with nothing added. They can be tail states, and they and the film's own traps can lie on the miscoordinated atoms that a fast quench leaves. U is the level at which a charge gains an electron less that at which it loses one. It is given only at sites where every carrier is on or beside the defect, so its mean needn't be the difference of the mean levels. A carrier counts as spread if under about half of it lies in a sphere of 15 atoms' volume. So small a cell can't hold a shallow, hydrogen-like state. A state with no unpaired electron is spin-restricted. Each method has its own state of each charge, which is the lowest that it found, except that one with a spread carrier has to be 0.7 eV lower to count, and one with a carrier trapped elsewhere 0.5 eV. Charges that weren't tried can be lower, as the film itself can trap further carriers. A bond is any contact within 0.45 Å of the covalent radii's sum that no third atom bridges at over 80°. Formation energies have the Fermi level at the method's own valence edge, and exchange atoms with O₂ molecules. They leave out what the glass itself gained, where undoing the defect shows a gain. An atom's spin or share is that in its Voronoi cell.", "charges_tried": ["+1", "0", "−1", "−2"], "site": "6 of 6", "place_angstrom": [9.65, 10.31, 2.2], "the_host_cells_atoms_by_number_of_bonds_in_r2scan": {"Al": {"4": 16, "5": 12}, "O": {"2": 30, "3": 40}, "Si": {"4": 14}}, "structure_before_relaxing_made_from_the_r2scan_host": {"lattice_angstrom": [[10.756, -0.027, -0.294], [-0.025, 11.6, -0.233], [-0.302, -0.238, 11.063]], "positions_angstrom": {"Al1": [3.7, 5.44, 9.63], "Al2": [6.23, 11.25, 5.33], "Al3": [1.6, 9.46, 2.93], "Al4": [10.2, 5.68, 7.86], "Al5": [1.47, 8.46, 7.43], "Al6": [0.37, 2.88, 9.09], "Al7": [8.28, 5.24, 5.98], "Al8": [6.31, 8.05, 1.37], "Al9": [2.16, 4.86, 0.36], "Al10": [10.16, 1.67, 4.22], "Al11": [3.55, 9.55, 9.63], "Al12": [0.6, 6.33, 2.18], "Al13": [4.52, 2.44, 5.74], "Al14": [3.62, 1.54, 2.77], "Al15": [4.08, 5.71, 5.46], "Al16": [8.96, 6.62, -0.29], "Al17": [0.92, 7.25, 9.82], "Al18": [1.61, 6.89, 4.69], "Al19": [8.89, 1.44, 1.36], "Al20": [6.4, 11.24, 2.11], "Al21": [2.3, 0.08, 4.79], "Al22": [10.54, 3.34, 0.12], "Al23": [7.59, 9.15, 4.2], "Al24": [10.59, 11.25, 8.12], "Al25": [3.98, 10.25, 1.8], "Al26": [8.38, 6.52, 2.61], "Al27": [1.57, 1.5, 6.78], "Al28": [7.94, 3.71, 8.82], "O29": [10.15, 5.16, 5.93], "O30": [2.06, 5.95, 10.19], "O31": [6.15, 1.55, 5.4], "O32": [7.86, 4.78, 10.47], "O33": [4.34, 1.95, 10.14], "O34": [0.55, 1.34, 8.21], "O35": [8.7, 1.38, 5.02], "O36": [0.85, 1.13, 5.23], "O37": [7.33, 5.46, 1.78], "O38": [0.73, 4.38, 8.18], "O39": [0.91, 10.24, 4.43], "O40": [10.05, 0.82, 2.66], "O41": [5.68, 9.67, 1.6], "O42": [4.01, 2.84, 1.74], "O43": [4.5, 1.97, 7.45], "O44": [2.85, 10.75, 3.15], "O45": [10.93, 9.98, 6.81], "O46": [7.53, 3.79, 5.47], "O47": [6.48, 8.93, 5.52], "O48": [2.91, 9.05, 6.61], "O49": [7.57, 0.45, 1.4], "O50": [0.72, 5.58, 3.87], "O51": [8.55, 4.98, 7.77], "O52": [9.98, 6.33, 9.64], "O53": [4.97, 8.73, 10.13], "O54": [4.62, 10.82, 5.7], "O55": [7.49, 8.03, 2.77], "O56": [8.89, 5.62, 3.96], "O57": [4.78, 0.3, 2.25], "O58": [3.07, 10.34, 0.15], "O59": [0.81, 10.67, 1.45], "O60": [1.17, 3.09, 10.63], "O61": [0.91, 8.56, 0.13], "O62": [3.37, 6.75, 4.04], "O63": [2.13, 3.08, 6.52], "O64": [3.39, 4.72, 8.12], "O65": [10.51, 1.47, 0.44], "O66": [7.72, 6.84, 6.01], "O67": [2.46, 0.01, 6.62], "O68": [9.64, 6.78, 1.37], "O69": [3.65, 4.31, 11.01], "O70": [7.4, 7.72, -0.21], "O71": [4.5, 4.09, 5.25], "O72": [9.25, 9.3, 4.67], "O73": [5.19, 6.23, 9.57], "O74": [7.98, 2.1, 7.43], "O75": [9.51, 3.05, 9.51], "O76": [3.52, 1.48, 4.55], "O77": [1.89, 1.41, 2.39], "O78": [8.84, 3.21, 1.08], "O79": [2.42, 6.11, 1.73], "O80": [3.88, 10.71, 8.41], "O81": [5.09, 6.79, 6.32], "O82": [6.61, 7.99, 8.13], "O83": [2.16, 8.56, 9.12], "O84": [0.73, 8.02, 5.75], "O85": [0.52, 7.11, 8.06], "O86": [2.28, 5.75, 6.07], "O87": [10.27, 3.33, 3.86], "O88": [9.01, 0.02, 8.82], "O89": [6.41, 0.77, 9.01], "O90": [6.9, 10.75, 3.74], "O91": [5.02, 6.96, 1.79], "O92": [0.49, 4.81, 1.18], "O93": [7.39, 11.21, 6.59], "O94": [6.25, 3.36, 8.94], "O95": [0.96, 7.85, 3.17], "O96": [6.31, 3.35, 0.64], "O97": [0.62, 10.74, 9.84], "O98": [3.12, 8.65, 2.15], "Si99": [3.58, 10.49, 6.85], "Si100": [-0.05, 9.46, 5.51], "Si101": [6.43, 7.64, 6.51], "Si102": [3.56, 7.09, 2.4], "Si103": [1.43, 10.06, -0.04], "Si104": [7.59, 4.28, 0.76], "Si105": [5.33, 2.02, 8.82], "Si106": [2.13, 4.52, 7.2], "Si107": [0.58, 0.71, 1.92], "Si108": [10.25, 4.82, 4.34], "Si109": [7.6, 2.24, 5.79], "Si110": [7.7, 0.53, 8.07], "Si111": [5.96, 7.61, 9.55], "Si112": [4.73, 3.16, 0.37], "O113": [9.65, 10.31, 2.2]}}, "gap_in_hse06_ev": 5.57, "gap_in_r2scan_ev": 4.43, "levels": [{"charges": "+1/0", "above_valence_edge_in_hse06_ev": 0.34, "below_conduction_edge_in_hse06_ev": 5.23, "above_valence_edge_in_r2scan_ev": -0.59}, {"charges": "0/−1", "above_valence_edge_in_hse06_ev": 1.94, "below_conduction_edge_in_hse06_ev": 3.63, "above_valence_edge_in_r2scan_ev": 0.89}, {"charges": "−1/−2", "above_valence_edge_in_hse06_ev": 2.14, "below_conduction_edge_in_hse06_ev": 3.43, "above_valence_edge_in_r2scan_ev": 1.41}], "vertical_levels": [{"from_charge": "+1", "to_charge": "0", "above_valence_edge_in_hse06_ev": 2.82, "below_conduction_edge_in_hse06_ev": 2.75}, {"from_charge": "0", "to_charge": "−1", "above_valence_edge_in_hse06_ev": 6.22, "below_conduction_edge_in_hse06_ev": -0.65, "notes_on_hse06": ["Here it lies within the conduction band."]}, {"from_charge": "−1", "to_charge": "−2", "above_valence_edge_in_hse06_ev": 5.33, "below_conduction_edge_in_hse06_ev": 0.24}], "u_by_charge_in_hse06_ev": {"0": 1.6, "−1": 0.2}, "states_in_hse06": [{"charge": "+1", "unpaired_electrons": 1, "carriers": "on or beside the defect", "lowest_of_the_charges_tried_at_fermi_levels": "below 0.34 eV", "formation_energy_in_hse06_ev": 0.63, "formation_energy_in_r2scan_ev": 1.38, "correction_included_in_hse06_ev": 0.28, "bonds_of_the_added_O": "O at 1.30, Al at 1.94 Å", "O_atoms_that_moved_over_1.2_angstrom_and_may_have_moved_the_defect": 2, "new_bonds_between_anions": ["O41–O113 at 1.30 Å"], "atoms_with_most_spin": [{"atom": "O113", "spin": 0.58}, {"atom": "O41", "spin": 0.39, "from_the_added_atom_angstrom": 1.3, "bonds": "O at 1.30, Al at 2.02, Al at 2.03 Å"}], "other_minima": [{"uncorrected_energy_over_this_in_hse06_ev": 0.08, "unpaired_electrons": 1, "carriers": "some trapped elsewhere in the film"}, {"uncorrected_energy_over_this_in_hse06_ev": 0.98, "unpaired_electrons": 3, "carriers": "some trapped elsewhere in the film"}], "unpaired_electrons_tried_in_either_method": [1, 3], "starts": {"HSE06": 3, "r²SCAN": 26}, "largest_force_ev_per_angstrom": 0.03, "relaxed_positions_of_atoms_that_moved_over_0.15_angstrom": {"Al2": [6.25, 11.13, 5.45], "Al4": [10.21, 5.73, 8.08], "Al7": [8.37, 5.09, 5.9], "Al8": [6.44, 7.53, 1.33], "Al10": [10.18, 1.52, 4.3], "Al18": [1.52, 6.77, 4.69], "Al19": [9.04, 2.09, 1.97], "Al20": [6.52, 11.74, 2.41], "O29": [10.11, 4.58, 5.61], "O32": [7.84, 4.97, 10.29], "O35": [8.8, 1.35, 5.21], "O36": [0.94, 1.27, 5.24], "O37": [7.31, 5.87, 1.49], "O40": [10.07, 0.62, 2.8], "O41": [5.72, 9.41, 1.39], "O49": [7.53, 1.41, 2.2], "O50": [0.62, 5.46, 3.75], "O53": [5.07, 8.94, 9.9], "O56": [8.79, 5.39, 3.73], "O63": [2.21, 3.06, 6.71], "O64": [3.39, 4.91, 8.11], "O65": [10.43, 1.74, 0.74], "O66": [7.77, 6.7, 5.86], "O73": [5.12, 6.38, 9.84], "O78": [8.83, 3.61, 1.03], "O80": [3.76, 10.82, 8.4], "O82": [6.69, 7.77, 8.07], "O87": [9.99, 3.05, 3.37], "O96": [6.25, 3.65, 0.64], "Si101": [6.5, 7.51, 6.44], "Si104": [7.54, 4.52, 0.58], "Si108": [10.13, 4.55, 4.03], "O113": [6.73, 10.22, 1.23]}}, {"charge": "0", "unpaired_electrons": 0, "carriers": "on or beside the defect", "lowest_of_the_charges_tried_at_fermi_levels": "above 0.34 eV and below 1.94 eV", "formation_energy_in_hse06_ev": 0.97, "formation_energy_in_r2scan_ev": 0.79, "bonds_of_the_added_O": "O at 1.55, Al at 1.81, Al at 1.86 Å", "O_atoms_that_moved_over_1.2_angstrom_and_may_have_moved_the_defect": 2, "new_bonds_between_anions": ["O49–O113 at 1.55 Å"], "other_minima": [{"uncorrected_energy_over_this_in_hse06_ev": 0.9, "unpaired_electrons": 2}], "unpaired_electrons_tried_in_either_method": [0, 2], "starts": {"HSE06": 3, "r²SCAN": 29}, "largest_force_ev_per_angstrom": 0.015, "relaxed_positions_of_atoms_that_moved_over_0.15_angstrom": {"O49": [7.32, 1.27, 2.31], "O113": [7.63, 11.86, 0.95]}}, {"charge": "−1", "unpaired_electrons": 1, "carriers": "on or beside the defect", "lowest_of_the_charges_tried_at_fermi_levels": "above 1.94 eV and below 2.14 eV", "formation_energy_in_hse06_ev": 2.91, "formation_energy_in_r2scan_ev": 1.68, "correction_included_in_hse06_ev": 0.21, "bonds_of_the_added_O": "Al at 1.76, Al at 1.81 Å", "O_atoms_that_moved_over_1.2_angstrom_and_may_have_moved_the_defect": 2, "atoms_with_most_spin": [{"atom": "O49", "spin": 0.55, "from_the_added_atom_angstrom": 2.2, "bonds": "Al at 1.76, Al at 1.83 Å"}, {"atom": "O113", "spin": 0.47}], "unpaired_electrons_tried_in_either_method": [1], "starts": {"HSE06": 1, "r²SCAN": 32}, "largest_force_ev_per_angstrom": 0.026, "relaxed_positions_of_atoms_that_moved_over_0.15_angstrom": {"Al19": [8.72, 1.4, 1.53], "Al20": [6.5, 11.41, 2.1], "O35": [8.82, 1.36, 5.21], "O49": [7.3, 1.45, 2.57], "O77": [1.88, 1.32, 2.52], "O113": [7.77, 11.57, 0.83]}}, {"charge": "−2", "unpaired_electrons": 0, "lowest_of_the_charges_tried_at_fermi_levels": "above 2.14 eV", "formation_energy_in_hse06_ev": 5.05, "formation_energy_in_r2scan_ev": 3.09, "correction_included_in_hse06_ev": 0.72, "bonds_of_the_added_O": "Si at 1.67, Al at 1.82, Al at 2.10 Å", "O_atoms_that_moved_over_1.2_angstrom_and_may_have_moved_the_defect": 2, "other_minima": [{"uncorrected_energy_over_this_in_hse06_ev": 0.1, "unpaired_electrons": 0}, {"uncorrected_energy_over_this_in_hse06_ev": 0.63, "unpaired_electrons": 0}], "unpaired_electrons_tried_in_either_method": [0], "starts": {"HSE06": 3, "r²SCAN": 13}, "largest_force_ev_per_angstrom": 0.014, "relaxed_positions_of_atoms_that_moved_over_0.15_angstrom": {"Al4": [10.15, 5.77, 7.73], "Al10": [10.1, 1.82, 4.36], "Al11": [3.37, 9.63, 9.69], "Al12": [0.63, 6.87, 1.66], "Al16": [8.92, 6.76, -0.4], "Al18": [1.56, 6.85, 4.56], "Al21": [2.18, 0.17, 4.65], "Al22": [10.61, 3.6, 0.19], "Al24": [10.62, 11.14, 8.28], "O29": [9.96, 5.66, 5.9], "O35": [8.57, 1.39, 4.91], "O37": [7.37, 5.65, 1.63], "O38": [0.61, 4.33, 8.02], "O40": [10.11, 1.36, 2.69], "O44": [3.0, 10.58, 3.39], "O48": [3.01, 9.09, 6.73], "O52": [9.81, 6.65, 9.38], "O53": [4.89, 8.88, 9.97], "O54": [4.79, 10.92, 6.12], "O56": [8.79, 5.48, 3.83], "O58": [2.98, 10.27, 0.25], "O59": [0.77, 10.31, 1.67], "O60": [1.18, 3.22, 10.55], "O61": [1.01, 8.24, 0.27], "O63": [2.22, 2.96, 6.62], "O65": [11.61, 3.32, 1.69], "O66": [7.45, 6.78, 5.88], "O68": [9.56, 7.08, 1.26], "O72": [9.25, 9.19, 4.79], "O77": [1.97, 1.04, 2.62], "O80": [3.51, 10.91, 8.54], "O81": [4.88, 6.85, 6.32], "O84": [0.87, 8.07, 5.7], "O85": [0.69, 7.0, 7.97], "O86": [2.2, 5.62, 5.97], "O87": [10.34, 3.46, 4.67], "O92": [0.34, 5.39, 0.63], "O93": [7.55, 11.18, 6.53], "O96": [6.27, 3.51, 0.7], "O97": [0.41, 10.4, 10.02], "Si99": [3.53, 10.59, 6.97], "Si101": [6.25, 7.66, 6.46], "Si103": [1.31, 9.9, 0.24], "Si107": [0.68, 1.78, 2.05], "Si108": [10.21, 4.99, 4.42], "O113": [10.51, 13.11, 0.14]}}], "notes_on_the_results": {"warnings": ["HSE06 often shares a hole between two O in silica, as at five of our six sites of Al there, where spin resonance finds it on one."]}}